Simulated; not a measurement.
{"film": "amorphous In–Zn oxide (In:Zn = 1:3)", "defect": "two H in an oxygen vacancy", "method": "Plane-wave PAW DFT in VASP 6.6.1, with the potentials In_d, Ga_d_GW, Zn, O and H, at 450 eV, in a periodic amorphous cell of about 72 metal atoms, made self-consistent at the one k-point (¼, ¼, ¼). Each run begins with a rough one in PBEsol, which in a charged cell gives a BRMIX warning, as it starts from neutral atoms. Every run is a single point at a structure that r²SCAN relaxed in our DFT code, in a cell that a learned potential had quenched. A defect's structure is a minimum from a search about one site. It needn't be the lowest there, nor its charge the stable one. The cell has one defect for about 100 O, and a uniform background cancels any charge. Its O are matched to the perfect film's by the least movement, which also names any vacant site, and a distance from the defect is from the nearest of that site and its H. r²SCAN and LAK are meta-GGAs, and HSE06 is a screened hybrid. A quadrupole coupling, as NMR sees it, is C_Q = eQV_zz/h, where V_zz is the largest principal value in size of the electric field gradient at the nucleus, with the atoms at rest and no spin. η is that tensor's asymmetry, from 0 to 1, and near 1 the sign of C_Q means little. Q is 2.85783 for ²H, −25.58 for ¹⁷O, 772 for ¹¹⁵In, 107 for ⁷¹Ga and 122 for ⁶⁷Zn, in mb (Pyykkö, Mol. Phys. 116, 1328, 2018), the last good to 8%. The cores are frozen, so their polarisation is left out. The atoms described are any H, any hydroxyl's O, the nearest metal to any H on metal and, where electrons are trapped, the nearby metal or pair of metals whose spheres gain most s electrons in r²SCAN. Beside an H, those must also match the metals that hold the electrons in our DFT code. If that leaves no O or no metal, the most changed one is added, which is that within 4 Å whose 1s level the defect moves most, up or down. In, Ga and Zn count as bonded to O within 2.65, 2.35 and 2.5 Å, and to H within 2.45, 2.2 and 2.25, and H to O within 1.3.", "film's_making": "The film is modelled by 7 cubic, periodic and stoichiometric cells of 153 atoms, with no surface and no hydrogen of their own. A learned potential cooled each from a melt, at 30 K/ps from 1,900 to 700 K, at no pressure. Most compositions were cooled more slowly, but those like this one then tend to crystallise. 3 more of this film's cells were dropped for beginning to crystallise. r²SCAN relaxed the cells to zero pressure, though a cube keeps a shear stress of about 1 GPa, and aged them: it put a vacancy (neutral, and +2) or a proton at each O, or a hydride beside each metal atom, relaxed, undid that and relaxed again, and kept any form that was over 0.04 eV lower with no O–O or metal–metal bond. A wider search can still find lower ones. A sputtered or ALD film isn't made so, and its structure may differ.", "known_errors": "Against PySCF's r²SCAN with all electrons in 11 small molecules, the gradients at In, Ga and Zn were on average 10 to 12% too small with the usual potentials, and 2 to 4% with semicore ones, which free the next s and p shells. With either they were about 4% too small at O, and 3% too large at H. In four cells of amorphous InGaZnO₄, semicore potentials raised In's by 10%, Ga's by 9% and Zn's by 4%. No value here is corrected for that. In five defects' cells with the usual potentials, a cutoff of 600 eV or four k-points moved an element's in r²SCAN by under 1% on average. No larger cell was tried, and no second code has repeated a film.", "lab_check": "Against seven measured couplings of Zn, Ga and O in crystalline oxides and hydroxides, r²SCAN's median miss was 20%, which misses our bar of 15%, LAK's 20% and HSE06's 18%. r²SCAN's were 20 to 26% too small at three Ga, 43% at the one Zn, and up to 17% too large at three O. With semicore potentials, which we tried afterwards, its median miss was 18%. We found none at In or H, or in a film.", "series": "Quadrupole couplings: pairs of H in oxygen vacancies in amorphous In–Zn oxide (In:Zn = 1:3)", "cell": {"name": "cell 1, site 129", "atoms_with_no_defect": "In18 Zn54 O81", "side_Å": 12.35, "film's_density_g/cm³": 6.03}, "charge": "+2", "hydrogen_is": "one H on metal and a hydroxyl", "metals_about_the_vacant_site_in_the_perfect_film": "In3Zn", "atoms_within_4_Å_of_the_defect_or_described_below,_by_their_numbers_in_this_cell,_xyz_in_Å": "the vacant site: -0.20 0.28 -0.51; H 152: 0.00 0.00 0.00; H 153: 2.54 1.34 2.50; O 74: 1.69 1.36 2.03; Zn 24: -1.17 0.24 1.30; In 6: 1.85 0.10 0.09; O 87: 3.46 -0.39 3.27; O 118: 4.36 2.30 3.13; In 17: -0.05 -0.35 -2.57; O 132: -1.84 0.51 -2.10; Zn 69: 3.07 3.71 2.63; Zn 39: 0.37 1.20 3.63; O 136: -0.87 2.24 0.80; In 12: 4.90 0.63 1.92; In 8: -1.74 2.35 -1.13; O 119: 1.83 -0.86 -1.84; O 143: -1.29 -2.30 -0.58; Zn 64: 1.71 -1.24 2.91; Zn 18: 1.02 2.87 0.75; Zn 71: -2.72 -0.92 -1.05; O 92: 1.48 0.93 5.18; O 120: 1.96 -1.88 1.06; O 78: -0.27 -0.46 2.87; O 140: 2.02 2.17 -0.76; O 134: 3.92 0.38 0.07; O 111: -2.96 -0.22 0.77; Zn 60: 3.27 0.07 5.21; In 1: 0.56 -3.22 0.25; O 149: 1.40 4.39 1.86; O 80: -0.28 2.97 -2.57; O 85: 2.38 4.08 4.50; Zn 25: 2.33 2.66 5.80; O 99: -0.63 2.81 3.74; O 98: -0.77 -3.09 1.97; O 142: 0.79 0.61 -4.18; Zn 43: 5.58 1.86 4.84; O 106: -1.08 -1.91 -3.60; Zn 48: -2.45 -2.98 0.84", "nuclei": [{"nucleus": "²H of atom 152", "is": "an H on metal", "neighbours_(and_how_many_O_each_metal_has)": "Zn at 1.76 Å (3 O), In at 1.85 Å (5 O); nearest O at 2.54 and 2.71 Å", "C_Q_MHz": {"r²SCAN": 0.052, "LAK": 0.053, "HSE06": 0.054}, "η": {"r²SCAN": 0.48, "LAK": 0.48, "HSE06": 0.48}}, {"nucleus": "²H of atom 153", "is": "a hydroxyl's H", "neighbours_(and_how_many_O_each_metal_has)": "nearest O at 0.974 and 2.11 Å; its O has Zn at 2.08 Å (4 O), Zn at 2.09 Å (4 O), In at 2.32 Å (5 O)", "C_Q_MHz": {"r²SCAN": 0.267, "LAK": 0.266, "HSE06": 0.268}, "η": {"r²SCAN": 0.05, "LAK": 0.05, "HSE06": 0.05}}, {"nucleus": "¹⁷O of atom 74", "is": "a hydroxyl's O", "neighbours_(and_how_many_O_each_metal_has)": "Zn at 2.08 Å (4 O), Zn at 2.09 Å (4 O), In at 2.32 Å (5 O); H at 0.974 Å", "from_the_defect_Å": 0.97, "in_the_perfect_film": "Zn at 1.97 Å (4 O), Zn at 2.04 Å (4 O), Zn at 2.06 Å (4 O), In at 2.26 Å (6 O)", "moved_from_there_Å": 0.28, "in_the_perfect_film_in_r²SCAN": {"C_Q_MHz": -3.25, "η": 0.87}, "C_Q_MHz": {"r²SCAN": -5.79, "LAK": -6.12, "HSE06": -5.84}, "η": {"r²SCAN": 0.37, "LAK": 0.35, "HSE06": 0.37}}, {"nucleus": "⁶⁷Zn of atom 24", "is": "the nearest metal to an H on metal", "neighbours": "O at 1.92, 1.94 and 2.09 Å; H at 1.76 Å; nearest metal Zn at 2.95 Å", "from_the_defect_Å": 1.76, "in_the_perfect_film": "O at 1.95, 1.97, 2.02 and 2.14 Å; nearest metal Zn at 2.97 Å", "moved_from_there_Å": 0.1, "in_the_perfect_film_in_r²SCAN": {"C_Q_MHz": 20.7, "η": 0.71}, "C_Q_MHz": {"r²SCAN": 24.4, "LAK": 24.7, "HSE06": 24.9}, "η": {"r²SCAN": 0.74, "LAK": 0.73, "HSE06": 0.77}}], "other_atoms_within_4_Å": {"columns": "the atom (and its neighbours), its distance from the defect in Å, C_Q in MHz in the perfect film in r²SCAN, the same here in r²SCAN, LAK and HSE06, and η here in r²SCAN", "rows": ["In 6 (5 O and 1 H, was 6 O) 1.85 -233 -232 -234 -241 0.28", "O 87 (In2Zn2) 2.11 2.86 2.55 2.47 2.60 0.67", "O 118 (InZn3) 2.15 4.31 4.66 4.46 4.79 0.34", "In 17 (4 O, was 5 O) 2.16 228 -275 -273 -293 0.46", "O 132 (In2Zn, was In2Zn2) 2.30 -1.93 2.72 2.46 2.90 0.92", "Zn 69 (4 O) 2.43 29.8 31.2 31.9 31.7 0.65", "Zn 39 (4 O) 2.45 -10.9 25.1 25.8 25.7 0.41", "O 136 (InZn3) 2.46 1.92 1.41 1.38 1.44 0.82", "In 12 (5 O) 2.54 -152 144 142 150 0.60", "In 8 (5 O, was 6 O) 2.66 265 162 161 170 0.23", "O 119 (In3Zn, was In3Zn2) 2.68 1.81 5.58 5.24 5.87 0.59", "O 143 (InZn3) 2.70 3.15 2.64 2.51 2.73 0.89", "Zn 64 (4 O) 2.75 16.6 16.4 16.8 16.6 0.56", "Zn 18 (4 O) 2.78 13.8 24.7 25.4 25.4 0.67", "Zn 71 (4 O) 2.84 -20.6 16.4 16.7 -17.1 0.97", "O 92 (Zn4) 2.91 -1.01 -2.40 -2.34 -2.46 0.98", "O 120 (In2Zn2) 2.92 3.18 3.02 2.86 3.18 0.84", "O 78 (InZn3) 2.92 3.14 2.58 2.42 2.67 0.58", "O 140 (InZn3) 2.93 3.15 3.19 2.90 3.39 0.58", "O 134 (In3Zn) 2.95 -4.16 -4.10 -3.92 -4.31 0.85", "O 111 (InZn2, was InZn3) 3.06 4.44 4.56 4.34 4.72 0.31", "Zn 60 (4 O) 3.08 37.3 30.9 31.6 31.2 0.28", "In 1 (5 O) 3.28 246 203 201 212 0.77", "O 149 (InZn3) 3.31 2.59 1.26 1.20 1.34 0.15", "O 80 (InZn3) 3.39 -2.17 2.16 2.05 2.23 0.83", "O 85 (InZn3) 3.40 2.01 -1.46 -1.48 -1.45 0.47", "Zn 25 (4 O) 3.56 21.4 20.3 20.8 20.8 0.68", "O 99 (InZn3) 3.70 1.77 1.66 1.53 1.78 0.35", "O 98 (In3Zn) 3.74 -1.78 -1.56 -1.46 -1.67 0.45", "O 142 (InZn3) 3.82 2.77 2.13 2.14 2.14 0.60", "Zn 43 (4 O) 3.87 21.9 -18.3 -18.8 -18.9 0.77", "O 106 (InZn3) 3.88 -2.96 -2.89 -2.77 -3.01 0.76", "Zn 48 (4 O) 3.94 -24.8 -24.1 -24.6 -25.3 0.57"]}, "run_times": ["r²SCAN ground state, with core levels and field gradients, in VASP, 2 runs (153 to 154 atoms): 387 to 464 s each on 16 vCPUs (AMD EPYC).", "LAK ground state, with core levels and field gradients, in VASP (154 atoms): 821 s on 16 vCPUs (AMD EPYC).", "HSE06 ground state, with core levels and field gradients, in VASP (154 atoms): 2,618 s on 16 vCPUs (AMD EPYC)."]}